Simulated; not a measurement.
{"formula": "Sr6Pd2Zn", "space_group": "P-31m", "property": "relaxed structure and formation energy", "method": {"name": "r²SCAN", "program": "dft", "known_error": "On alloys and other crystals with few anions or none in our tests, it missed measured formation enthalpies by 0.05 eV per atom and volumes by 1.5% on average. Its competing phases and elements may have used any of our builds. Put on one zero, their energies agreed within 0.13 meV per atom in nine of ten, but about one magnetic run in fifty ended in another state."}, "notes": ["A learned potential took the relaxation's first steps, and DFT finished it. No distortion of lower symmetry was looked for, except any that an order of spins or orbitals brings, so the crystal may be unstable against one.", "The hull is built from a list of measured and predicted phases of these elements, in the same method. Most of those were relaxed by a learned potential and then loosely by DFT, which in a few left the potential's cell as it was.", "In our tests the cohesive energies of 22 transition metals missed by 0.4 eV per atom on average, and a compound carries its elements' errors in proportion.", "The states at the Fermi level are averaged over about 0.1 eV.", "The formation energy is relative to fcc Sr (ferromagnetic in r²SCAN, unlike the real metal; the moments lower that metal by about 8 meV per Sr atom), fcc Pd (ferromagnetic in r²SCAN, unlike the real metal; the moments lower that metal by about 10 meV per Pd atom) and hcp Zn.", "Our list of phases has no other structure of this formula, so none was compared."], "values": {"formation_energy_eV_per_atom": -0.314, "energy_above_hull_meV_per_atom": 53, "cohesive_energy_eV_per_atom": 2.59, "band_gap_eV": 0.0, "states_at_fermi_level_per_eV_per_atom": 0.38, "unenhanced_sommerfeld_coefficient_mJ_per_K2_per_mol_of_atoms": 0.9, "density_g_per_cm3": 3.65, "volume_Å3_per_atom": 40.66, "magnetic_order": "none", "dimensions_of_bonding": 3, "is_polar": false, "nearest_neighbours_Å": {"Sr–Pd": 3.04, "Sr–Zn": 3.24}, "neighbours": {"Sr": "2 Pd at 3.04 Å and 1 Zn at 3.24 Å", "Pd": "6 Sr at 3.04 Å [octahedron]", "Zn": "6 Sr at 3.24 Å [octahedron]"}, "lowest_mixture_of_other_formulas": [{"formula": "Sr4Pd", "space_group": "I4/mmm", "share_of_atoms": 0.556, "formation_energy_eV_per_atom": -0.294, "structure_is_from": "OQMD"}, {"formula": "Sr2PdZn", "space_group": "Amm2", "share_of_atoms": 0.444, "formation_energy_eV_per_atom": -0.461, "structure_is_from": "our own calculations"}], "energy_above_that_mixture_meV_per_atom": 53}, "structure": {"cell": {"a": 7.629, "c": 7.261}, "sites": [["Sr", "6k", 0.3429, 0, 0.2373], ["Pd", "2c", "1/3", "2/3", 0], ["Zn", "1b", 0, 0, 0.5]], "relaxed_in": "r²SCAN", "before_relaxation": {"source": "a calculated one from the Alexandria database", "space_group": "P-31m", "cell": {"a": 7.662, "c": 7.252}, "sites": [["Sr", "6k", 0.3429, 0, 0.2379], ["Pd", "2c", "1/3", "2/3", 0], ["Zn", "1b", 0, 0, 0.5]]}}, "notes_on_the_results": {"notes": ["No lower state came from starting with parallel spins."]}, "run_times": {"relaxation_and_ground_state": ["The learned potential PET-MAD, first guess at the structure, which DFT may not use (9 atoms): 10 s on 4 vCPUs (Intel Xeon).", "r²SCAN single point, 4 runs (9 atoms): from 14 s (5×5×5 k-mesh, light settings) to 47 s (36 k-points, spin-polarised) on 4 vCPUs (Intel Xeon), summing to 2.3 min.", "r²SCAN relaxation, 2 runs (9 atoms): 8 s (7×7×7 k-mesh, 2 steps) and 16 s (5×5×5 k-mesh, 5 steps) on 16 vCPUs.", "r²SCAN single point with band energies (9 atoms, 150 k-points, bands at 106 k-points): 6 s on 16 vCPUs (AMD EPYC).", "Together these used 18 vCPU-minutes."]}}